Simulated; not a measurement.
{"formula": "Sc4AuC3", "space_group": "P6_3/mmc", "property": "electric field gradients and quadrupole couplings", "method": {"name": "r²SCAN", "program": "dft", "known_error": "These runs use's own PAW data, which differ from the ground state's."}, "notes": ["The gradients are for atoms at rest. Vzz is the tensor's principal value of largest size. A coupling is the size of eQVzz/h, for the isotope's tabulated quadrupole moment Q (Stone, IAEA, INDC(NDS)-0833, 2021). A site's number counts its element's sites in the structure's order.", "Spin–orbit coupling is left out, which can move the gradients at and beside Au. In our tests it moved some heavy elements' by next to nothing, and Bi's in Bi₂Se₃ by over half."], "values": {"sites": {"Sc1": {"Vzz_1e21_V_per_m2": 3.64, "asymmetry": 0.0, "isotope": "45Sc", "quadrupole_coupling_size_MHz": 19.4, "highest_NQR_line_MHz": 4.15}, "Sc2": {"Vzz_1e21_V_per_m2": -1.27, "asymmetry": 0.0, "isotope": "45Sc", "quadrupole_coupling_size_MHz": 6.78, "highest_NQR_line_MHz": 1.45}, "Au": {"Vzz_1e21_V_per_m2": 18.1, "asymmetry": 0.0, "Vzz_axis": "along c", "isotope": "197Au", "quadrupole_coupling_size_MHz": 240, "highest_NQR_line_MHz": 120}, "C1": {"Vzz_1e21_V_per_m2": -1.84, "asymmetry": 0.0}, "C2": {"Vzz_1e21_V_per_m2": 0.43, "asymmetry": 0.0}}}, "structure": {"cell": {"a": 3.342, "c": 24.596}, "sites": [["Sc", "4e", 0, 0, 0.158], ["Sc", "4f", "1/3", "2/3", 0.0554], ["Au", "2c", "1/3", "2/3", 0.25], ["C", "2a", 0, 0, 0], ["C", "4f", "1/3", "2/3", 0.615]], "relaxed_in": "r²SCAN", "starting_structure": "a calculated one from the Open Quantum Materials Database"}, "ground_state": {"method": "r²SCAN", "program": "dft", "energy_above_hull_meV_per_atom": 99, "magnetic_order": "none"}, "notes_on_the_results": {"notes": ["By Löwdin's projections in the DFT code, Au's d orbitals hold 9.74 electrons, and dxy + dx²−y² − (dxz + dyz)/2 − dz² is +0.04, with z along the axis of Vzz. These counts move charge from anions to cations, so they compare only between sites with like neighbours, and to about 0.03 electron. A positive imbalance makes Vzz more positive, but uneven p orbitals, which aren't counted, often outweigh it.", "The gradient at Au is less sure than the known error says. Those of linear gold(I) were 11 to 38% too small, and those of square-planar gold(III) up to 1.9 mm/s off, most of all where the measured one is near zero.", "At Sc1, Sc2, C1 and C2, a coarser mesh of k-points may change the gradient by up to a quarter, or by 0.04 × 10²¹ V/m² where it is small."]}, "run_times": {"this_property": ["r²SCAN single point with electric field gradients (16 atoms, 1,083 k-points): 78 s on 4 vCPUs (Intel Xeon).", "r²SCAN single point with electric field gradients on a coarser k-mesh as a check (16 atoms, 450 k-points): 16 s on 4 vCPUs (Intel Xeon).", "r²SCAN single point (16 atoms, 450 k-points): 53 s on 4 vCPUs (Intel Xeon).", "Together these used 9.8 vCPU-minutes."]}}